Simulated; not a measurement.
{"formula": "LaZn2GeN", "space_group": "Cmcm", "property": "band gap", "method": {"name": "HSE06, without phonons or spin–orbit coupling", "program": "dft", "known_error": "In our tests HSE06 closed several narrow gaps, of up to 0.3 eV, and an optical one of 0.75 eV. A zero can also be false where the real crystal has a lower symmetry."}, "notes": ["The calculation keeps the crystal's symmetry, so it could miss a gap that needs orbitals or charges to order, or atoms to pair."], "caution": "The crystal's structure or ground state is in some doubt; see the notes after the results.", "structure": {"cell": {"a": 3.879, "b": 11.988, "c": 7.244}, "sites": [["La", "4c", 0, 0.4582, 0.25], ["Zn", "8f", 0, 0.162, 0.0593], ["Ge", "4c", 0, 0.7333, 0.25], ["N", "4a", 0, 0, 0]], "relaxed_in": "r²SCAN", "starting_structure": "a calculated one from the Alexandria database"}, "values": {"band_gap_eV": 0.0}, "ground_state": {"method": "r²SCAN", "program": "dft", "energy_above_hull_meV_per_atom": 29, "band_gap_eV": 0.0, "magnetic_order": "none"}, "notes_on_the_results": {"notes": ["The valence and conduction bands overlap, by at least 0.26 eV.", "The remaining notes are on the crystal's structure and ground state.", "The ground state's bands, in r²SCAN, touch or overlap only slightly, and that functional can close a real gap."]}, "run_times": {"this_property": ["HSE06 single point with band energies (10 atoms, 96 k-points, bands at 9 k-points): 33 s on 16 vCPUs (AMD EPYC)."]}}